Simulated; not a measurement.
{"formula": "Y6SbAs3P2", "space_group": "C2/m", "property": "band gap", "method": {"name": "HSE06, without phonons or spin–orbit coupling, but for the values that name the coupling", "program": "our DFT code", "known_error": "In our tests HSE06 closed several narrow gaps, of up to 0.3 eV, and an optical one of 0.75 eV. A zero can also be false where the real crystal has a lower symmetry."}, "structure": {"cell": {"a": 18, "b": 4.125, "c": 8.285, "beta": 103.17}, "sites": [["Y", "4i", 0.1694, 0, 0.5801], ["Y", "4i", 0.1723, 0, 0.0916], ["Y", "4i", 0.4974, 0, 0.7361], ["Sb", "2a", 0, 0, 0], ["As", "2c", 0, 0, 0.5], ["As", "4i", 0.3347, 0, 0.1683], ["P", "4i", 0.332, 0, 0.6641]], "relaxed_in": "r²SCAN", "starting_structure": "a calculated one from the Alexandria database"}, "values": {"band_gap_eV": 0.0, "band_gap_with_spin_orbit_eV": 0.0}, "ground_state": {"method": "r²SCAN", "program": "our DFT code", "energy_above_hull_meV_per_atom": 30, "band_gap_eV": 0.0, "band_gap_with_spin_orbit_eV": 0.0, "magnetic_order": "none"}, "repeats": [{"of": "relaxation and ground state", "report": ["VASP relaxed Y₆SbAs₃P₂ again in r²SCAN, from our DFT code's structure but with its own starting spins, with VASP's own PAW files and energies of the elements. Our DFT code's values are in brackets.", "It has space group C2/m, with a = 17.994 Å (18.000 Å), b = 4.126 Å (4.125 Å), c = 8.283 Å (8.285 Å), β = 103.15° (103.17°), and no atom shifted by more than 0.002 Å within the cell.", "Formation energy: −1.737 eV per atom (−1.735).", "Volume: 24.95 Å³ per atom (24.96).", "Gap in r²SCAN: 0.00 eV (0.00).", "VASP gave no result for the gap in HSE06, so that hasn't been repeated."], "run_times": {"this_calculation": ["The learned potential PET-OMat, finite-difference Hessian to precondition DFT's relaxation (12 atoms): 14 s on 4 vCPUs (AMD EPYC)."]}}], "notes_on_the_results": {"notes": ["The valence and conduction bands overlap, by at least 0.49 eV.", "When HSE06 is made self-consistent with spin–orbit coupling, any gap is still under 0.05 eV."]}, "run_times": {"this_property": ["Our DFT code, HSE06 single point with band energies (12 atoms, 64 k-points, bands at 3 k-points): 36 s on 16 vCPUs (AMD EPYC).", "Our DFT code, HSE06+SOC single point with band energies (12 atoms, 64 k-points, bands at 1 k-point): 2.7 min on 32 vCPUs (AMD EPYC).", "Together these used 95 vCPU-minutes."]}}